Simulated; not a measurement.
{"formula": "Ta2N", "space_group": "P-31m", "property": "surface energy and work function", "of": {"face": "(1 0 -1 0)", "terminations": ["Ta2N, with Ta2N at 1.53 Å beneath it as cut", "Ta2N, with Ta2N at 1.53 Å beneath it as cut"]}, "method": {"name": "r²SCAN on a slab", "program": "dft", "known_error": "In our r²SCAN tests, work functions were 0.2 eV too low on average and up to 0.7 (37 faces of 16 crystals), and five elements' mean surface energies within 21% of measurement; compounds' are untested."}, "notes": ["The surface stress is rough: in our test on one face of a metal, it went from 0.8 to 1.9 N/m with the mesh and the thickness.", "The cut breaks 46.0 Ta–Ta (3.00 to 3.06 Å) and 15.3 Ta–N (2.14 to 2.16 Å) bonds per nm², for the two new faces together.", "The slab's two sides end in the same planes, but their atoms may lie differently, so its energy and stress are their means, and any pair of numbers has one for each.", "The slab is bare and stoichiometric. A learned potential (PET-OMat) chose its cut and starting positions, from which r²SCAN relaxed it, with its middle held. A reconstruction may have been missed, and no other thickness was tried.", "The values leave out spin–orbit coupling."], "values": {"mean_surface_energy_J_per_m2": 3.06, "work_function_eV": [3.84, 3.73], "mean_tensile_surface_stress_averaged_over_directions_N_per_m": 0.7, "outer_atoms_move_out_from_slab_middle_A": [{"Ta": -0.17, "N": -0.01}, {"N": 0.01, "Ta": -0.18}]}, "structure": {"cell": {"a": 5.292, "c": 4.928}, "sites": [["Ta", "6k", 0.3333, 0, 0.2466], ["N", "1a", 0, 0, 0], ["N", "2d", "1/3", "2/3", 0.5]], "relaxed_in": "r²SCAN", "starting_structure": "a calculated one from the Materials Project", "slab": {"atoms": 27, "thickness_A": 13.7, "surface_cell": {"a": 4.93, "b": 5.29, "gamma": 90.0}}}, "ground_state": {"method": "r²SCAN", "program": "dft", "energy_above_hull_meV_per_atom": 0, "magnetic_order": "none"}, "notes_on_the_results": {"notes": ["Another cut of this face gives 3.0 J/m²."]}, "run_times": {"this_property": ["The learned potential PET-OMat, first guess at the structure, which DFT may not use (9 atoms): 10 s on 4 vCPUs (Intel Xeon).", "The learned potential PET-OMat, screening and relaxations of candidate slabs, 3 runs (at most 112 atoms): from 56 s (1 face) to 3.6 min (12 faces) on 16 vCPUs (Intel Xeon), summing to 5.6 min.", "r²SCAN relaxation in a fixed cell, 6 runs (cell with vacuum): from 43 s (27 atoms, 49 k-points, 5 steps) to 30 min (90 atoms, 15 k-points, 6 steps) on 16 vCPUs (AMD EPYC), summing to 50 min.", "r²SCAN single point, 12 runs: from 7 s (9 atoms, 1,694 k-points) to 12 min (90 atoms, 32 k-points, cell with vacuum) on 16 vCPUs, summing to 23 min.", "Together these used 21 vCPU-hours.", "These runs were for 6 cuts of its faces together."]}}